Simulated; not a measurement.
{"formula": "Ba2MgReN4", "space_group": "P2_1/m", "property": "lattice thermal conductivity", "of": {"temperature_K": 600}, "method": {"name": "the phonons' Boltzmann equation with three-phonon, four-phonon and isotope scattering but none by electrons, and wave-like tunnelling between branches, on forces from r²SCAN", "program": "The DFT code, phono3py 4.13 and FourPhonon 1.3, with our own scripts for the force constants", "known_error": "In our test on six metals, against the lattice's part in published calculations that have the electrons' scattering, three came within 15% and three were about 2 to 4 times too high, and four carbides and nitrides that we checked for their high values were 4 to 9 times too high."}, "notes": ["The crystal is taken as perfectly ordered, and any mixing of its elements on one kind of site, as in a solid solution, would usually lower the conductivity, and greatly if their masses differ widely.", "The conductivity is a mean over directions, for the perfect lattice as it is at 0 K, whether or not that survives to this temperature.", "The force constants were fitted to the forces in 86 randomly displaced supercells, without the long-range forces of Born charges, which need a gap.", "In r²SCAN the crystal has no gap, or one of under 0.1 eV. Heat that electrons carry, which is most of a good metal's, is left out, and so is their scattering of phonons. In our test, InAs, InSb and black phosphorus, whose calculated gaps are under 0.1 eV, came within 13% of their measured conductivities. Cu, TiC and θ-TaN came within 15% of the lattice's part in published calculations that have that scattering, but W was 4 times as high. Al was about 2 to 3.5 times as high as published even without it. TiN, HfN, TaC and NbC, which were checked for their high values, were 4 to 9 times as high as published lattice parts.", "The strongest bonds set the cubic forces' share, which says little of a loosely held atom.", "The carriers' medians are weighted by the heat that each mode carries, and that of the free path needn't be the product of the other two. These medians follow whichever modes still carry the heat, so more scattering can raise them.", "Branches are counted from the lowest at each wavevector.", "The phonons' mesh has 441 wavevectors, and a listed mode's share of the heat is that of all its equivalent wavevectors together. The modes nearest Γ also stand for the longer waves that the mesh misses, so their shares, and those of the lowest frequencies, depend on the mesh.", "Tunnelling between branches is in the conductivity, and is left out of the shares of the heat and of the medians.", "An element's sites are numbered in the order in which the structure lists them.", "The heat capacity and the diffusivity too are the vibrations' alone.", "The supercells' electrons are smeared by 0.2 eV, which weakens any anomaly that comes from the Fermi surface.", "Wavevectors q are in the reciprocal axes of the conventional cell.", "The values leave out spin–orbit coupling."], "caution": "Some of these results are doubtful; see the notes after them.", "values": {"conductivity_W_per_m_K": 2.3, "conductivity_by_axis_W_per_m_K": {"a": 2.0, "b": 2.7, "c": 2.3}, "principal_conductivities_W_per_m_K": [1.9, 2.3, 2.7], "isotopically_pure_conductivity_W_per_m_K": 2.3, "conductivity_in_100_nm_grains_W_per_m_K": 1.7, "conductivity_by_axis_within_one_100_nm_grain_W_per_m_K": {"a": 1.4, "b": 1.9, "c": 1.8}, "frequency_below_which_heat_is_carried_in_100_nm_grains_cm-1": {"50%": 54, "90%": 147}, "percent_of_heat_by_the_lowest_three_branches_in_100_nm_grains": 70, "lattice_thermal_diffusivity_mm2_per_s": 1.0, "isochoric_heat_capacity_MJ_per_m3_K": 2.28, "heat_carriers": {"median_free_path_nm": 25, "median_speed_km_per_s": 2.4, "median_lifetime_ps": 8.2, "percent_of_heat_capacity_that_carries_half_the_heat": 0.56}, "frequency_below_which_heat_is_carried_cm-1": {"50%": 44, "90%": 122}, "percent_of_heat_by_frequency_cm-1": {"0 to 50": 59, "50 to 100": 27, "100 to 150": 7, "150 to 200": 0, "200 to 250": 1, "250 to 300": 1, "over 300": 4}, "percent_of_heat_by_branch": {"1": 31, "2": 26, "3": 22, "4": 1, "5": 1, "6": 1, "7 to 48": 19}, "modes_that_carry_the_most_heat": [{"branch": 1, "at": "q = (0, 1/9, 0)", "equivalent_wavevectors": 2, "frequency_cm-1": 14, "speed_km_per_s": 2.4, "lifetime_ps": 140, "percent_of_heat": 3.9}, {"branch": 3, "at": "q = (0, 1/9, 0)", "equivalent_wavevectors": 2, "frequency_cm-1": 32, "speed_km_per_s": 5.0, "lifetime_ps": 25, "percent_of_heat": 3.2}, {"branch": 1, "at": "q = (1/7, 0, 0)", "equivalent_wavevectors": 2, "frequency_cm-1": 18, "speed_km_per_s": 2.3, "lifetime_ps": 86, "percent_of_heat": 2.9}, {"branch": 2, "at": "q = (0, 1/9, 0)", "equivalent_wavevectors": 2, "frequency_cm-1": 17, "speed_km_per_s": 2.8, "lifetime_ps": 67, "percent_of_heat": 2.7}, {"branch": 3, "at": "q = (1/7, 1/9, 0)", "equivalent_wavevectors": 4, "frequency_cm-1": 44, "speed_km_per_s": 4.3, "lifetime_ps": 13, "percent_of_heat": 2.6}, {"branch": 3, "at": "q = (0, 1/9, 1/7)", "equivalent_wavevectors": 4, "frequency_cm-1": 44, "speed_km_per_s": 4.5, "lifetime_ps": 12, "percent_of_heat": 2.4}, {"branch": 3, "at": "q = (1/7, 0, 0)", "equivalent_wavevectors": 2, "frequency_cm-1": 36, "speed_km_per_s": 4.6, "lifetime_ps": 17, "percent_of_heat": 2.3}, {"branch": 2, "at": "q = (0, 0, 1/7)", "equivalent_wavevectors": 2, "frequency_cm-1": 19, "speed_km_per_s": 2.6, "lifetime_ps": 54, "percent_of_heat": 2.3}], "heat_capacity_weighted_anharmonic_linewidth_percent_of_frequency": 4.2, "cubic_forces_at_classical_thermal_displacements_percent_of_harmonic": 24, "four_phonon_percent_of_heat_carrying_phonons_scattering": 10, "tunnelling_percent_of_conductivity": 10}, "structure": {"cell": {"a": 6.601, "b": 6.109, "c": 7.017, "beta": 105.44}, "sites": [["Ba", "2e", 0.2085, 0.25, 0.4268], ["Ba", "2e", 0.221, 0.25, 0.9304], ["Mg", "2e", 0.6785, 0.25, 0.2957], ["Re", "2e", 0.694, 0.25, 0.7961], ["N", "2e", 0.8484, 0.25, 0.0625], ["N", "2e", 0.8533, 0.25, 0.6103], ["N", "4f", 0.4702, 0.5061, 0.2467]], "relaxed_in": "r²SCAN", "starting_structure": "a guess, made by putting other elements into another crystal's structure, and relaxing or resizing it with learned potentials"}, "ground_state": {"method": "r²SCAN", "program": "dft", "energy_above_hull_meV_per_atom": 30, "magnetic_order": "none"}, "notes_on_the_results": {"notes": ["Its phonons live so long that scattering by electrons, which is left out, may well dominate. So the conductivity may be several times too high, and fall too fast with temperature.", "The direction of the lowest principal value lies 12° from the normal to b and c.", "The conductivity would be 12% higher without four-phonon scattering, and 1% lower in the relaxation-time approximation.", "Our own correction for the longest sound waves, which phono3py's mesh samples poorly, gives 15% of the conductivity.", "The grains' walls are taken to scatter every phonon. The conductivity in grains includes 0.23 W/(m K) of tunnelling, which was calculated again with the walls' scattering added to the modes' widths. The values by axis within one grain include tunnelling.", "Tunnelling isn't calculated again for the mean values without four-phonon scattering and with one isotope of each element, but is held at 0.23 W/(m K).", "By the fitted force constants, the lowest optical mode at Γ is 78 cm⁻¹, with 97% of its kinetic energy on Ba (72% on Ba1 and 25% on Ba2); and the lowest mode of the waves that double the cell, at q = (1/2, 0, 0), is 46 cm⁻¹, moving the atoms mostly along b, with 55% of its kinetic energy on Ba (30% on Ba2 and 24% on Ba1) and 32% on Re. A mode can be low because its atoms are heavy, so these shares needn't show which atom is held most loosely.", "At 600 K its phonons are strongly damped. Heat then also shifts their frequencies, which is left out, and can change the value by a third or more.", "A separate calculation of its harmonic spectrum, by frozen waves, found no imaginary mode at its own wavevectors."]}, "run_times": {"this_property": ["Drawing of randomly displaced supercells: 2 s on 4 vCPUs (AMD EPYC).", "r²SCAN single point, 90 runs: from 15 s (48 atoms, 24 k-points) to 3.3 min (80 atoms, 60 k-points) on 16 vCPUs (Intel Xeon), summing to 72 min.", "phono3py and FourPhonon, phonon Boltzmann transport with three-phonon scattering and randomly sampled four-phonon processes, after a fit of force constants to given forces (16 atoms, 441 three-phonon q-points): 3.5 min on 16 vCPUs (Intel Xeon).", "Together these used 20 vCPU-hours."]}}